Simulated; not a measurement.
{"material": "amorphous SiO₂/largely crystalline HfO₂ with an oxide layer of 50% Cs and 50% Sc", "family": "dipole layers between amorphous silica and largely crystalline hafnia", "design": {"dopant": "Cs", "codopant": "Sc", "share": 50}, "added_cations_1e14_per_cm2": {"Cs": 3.63, "Sc": 3.63}, "method": "Learned potentials made this structure. NEP89 quenched the two films, and PET-MAD relaxed them, and then, with every mass set to 25 u, melted the middle of the stack at 5000 K, held it at 3200 K for 4.5 ps, cooled it to 1400 K in 9 ps and then to 100 K, and relaxed it. r²SCAN at 500 eV (PAW, Γ point, dipole correction) then relaxed it for up to 12 steps, towards 0.12 eV/Å. Atoms tagged 0 stayed where the potentials put them, and those tagged 2 moved as one body. The undoped stacks' and crystalline oxides' values were calculated beforehand in the DFT code, with the same PAW files. A threshold shift is the vacuum step of a blank, which is the same stack with a layer of HfO₂, less this stack's.", "check_against_measurements": "This method missed its check: for six elements, differences between mean shifts were 0.32 V off, where 0.25 was allowed and predicting no change gives 0.44. That supports a large change's direction, and not its size. The other quantities are unchecked. No measured shift was compared for Cs. Measured with Sc alone, in other stacks: −0.05 V for a whole film of its oxide, with fixed charge taken out (Adachi et al., ECS Transactions 11(4), 157, 2007).", "limits": "There is no silicon channel, gate metal or fixed charge, and the layer was put at the interface by hand. The potentials have no explicit long-range electrostatics. PET-MAD's energies favour large dipoles more than r²SCAN's do, so it probably exaggerates differences between layers. The slab's free faces can set its gap. The melt's height is fixed by an assumed volume for each oxide, which the added thickness mostly repeats.", "note": "This is one small glass. Its step scatters from glass to glass by 0.6 to 1.2 V, depending on the layer, so only the mean of many is a prediction. A state's shares are as the DFT code divides it among the atoms, and another division would give other shares.", "zero_of_the_shifts": "The blank only adds HfO₂ to HfO₂, which should shift nothing, yet its vacuum step lies 0.26 ± 0.05 V from that of the stack with no layer, for an unknown cause. So the zero of these shifts is unsure by about that much, and those from the blank were mostly more negative than the measured ones.", "threshold_shift_of_all_cells_V": {"mean": -1.004, "standard_error": 0.094, "cells": 127, "mean_from_the_stack_with_no_layer": -0.738}, "r2SCAN": {"vacuum_step_hafnia_less_silica_eV": -0.441, "slab_gap_eV": 4.013, "highest_filled_state_shares": {"O": 0.93, "Si": 0.0, "Hf": 0.03, "Cs": 0.0, "Sc": 0.03}, "lowest_empty_state_shares": {"O": 0.59, "Si": 0.14, "Hf": 0.07, "Cs": 0.2, "Sc": 0.01}, "threshold_shift_V": -0.534, "largest_force_left_eV_per_angstrom": 0.106, "dopants": {"Cs": {"effective_coordination_number": 6.59, "oxygen_bond_angstrom": 3.133, "share_of_its_oxygens_on_Si": 0.59, "share_of_its_oxygens_on_Hf": 0.37}, "Sc": {"effective_coordination_number": 5.17, "oxygen_bond_angstrom": 2.078, "share_of_its_oxygens_on_Si": 0.21, "share_of_its_oxygens_on_Hf": 0.71}}, "Si_O_Si_bridges": 47, "oxygens_on_one_Si": 3, "O_O_bonds": 0}, "structure_from_the_learned_potentials": {"cell_angstrom": [10.5, 10.5, 30.0], "elements": "O O O O O O Si O Si Si Si O O O O O Si Si Si O O O O O O Si Si Si O O O Si O O O O Si O O O O Si O O O O Si Si O O Si Si O O Si O O O O O Si Si Si Si O O O Si O O O Si O O Hf O O Hf O Hf O O O Hf O Hf O O O O Hf O Hf Hf Hf Hf O O O O O O Hf O O O Hf O Hf O O O O Hf O O Hf Hf O O O Hf O O Hf O Hf O O O Hf Hf O O O Hf Hf O O O O Hf O O O Cs Cs O O Sc Cs Sc O Cs O O O O Sc Sc", "tags": "1011100110110100010100100110001000010111100100001000111100111110010101012111221222212211122121112112112221111211222212122112211221112212211122211111111111111111", "positions_angstrom": [[7.906, 2.649, 9.972], [5.072, 6.774, 6.681], [5.877, 3.973, 9.884], [7.831, 4.476, 11.784], [0.372, 8.418, 12.193], [7.881, 7.636, 6.344], [1.552, 8.604, 6.686], [5.86, 8.578, 11.204], [4.593, 4.977, 9.787], [4.148, 9.952, 6.519], [7.97, 0.445, 11.861], [5.169, 6.413, 10.248], [2.979, 3.093, 6.588], [3.724, 0.538, 10.509], [3.766, 5.393, 8.411], [9.77, 1.144, 8.775], [4.413, 2.364, 6.82], [5.726, 9.127, 12.752], [8.202, 1.289, 9.179], [3.513, 4.342, 10.875], [1.189, 4.68, 8.17], [5.832, 3.13, 6.512], [3.304, 2.162, 12.508], [2.469, 7.542, 7.551], [9.342, 5.638, 5.622], [0.739, 6.896, 11.765], [3.351, 0.603, 12.066], [9.357, 4.074, 6.069], [6.7, 7.83, 8.535], [0.802, 9.751, 7.55], [1.028, 6.598, 10.173], [0.252, 5.694, 9.031], [4.373, 0.968, 5.971], [9.897, 6.681, 8.03], [2.63, 5.498, 6.088], [7.801, 6.865, 10.632], [3.447, 0.871, 8.973], [7.407, 1.923, 12.189], [0.628, 9.912, 10.153], [5.562, 3.482, 12.308], [9.857, 6.1, 12.133], [7.42, 2.819, 6.791], [1.883, 1.278, 8.789], [3.326, 4.468, 13.548], [0.444, 3.66, 5.981], [4.423, 2.023, 8.408], [1.805, 4.212, 6.713], [0.62, 0.262, 8.789], [9.609, 0.273, 12.198], [3.784, 10.035, 8.111], [9.432, 7.019, 6.49], [6.34, 7.835, 6.958], [7.178, 9.934, 12.857], [9.608, 4.924, 9.896], [6.375, 7.468, 10.12], [2.041, 6.498, 12.618], [8.34, 2.939, 5.383], [7.462, 1.465, 7.725], [5.544, 8.184, 14.033], [4.465, 10.219, 12.822], [3.968, 3.655, 12.298], [8.71, 5.616, 11.078], [2.276, 5.667, 14.038], [3.541, 6.37, 7.136], [8.438, 3.956, 7.467], [7.818, 0.101, 10.248], [2.795, 9.296, 5.813], [6.858, 3.278, 11.144], [5.598, 9.187, 6.393], [1.801, 0.132, 12.386], [0.24, 7.899, 5.947], [0.459, 9.943, 11.746], [7.859, 3.087, 22.598], [9.212, 2.871, 18.985], [2.38, 6.51, 20.502], [8.696, 7.221, 18.746], [7.858, 10.088, 22.599], [4.02, 1.333, 23.096], [1.318, 1.282, 20.841], [1.355, 6.582, 24.191], [7.902, 1.335, 24.556], [10.387, 6.584, 22.797], [10.386, 3.084, 22.799], [7.867, 3.02, 20.438], [2.65, 4.833, 24.567], [1.355, 3.082, 24.191], [9.07, 8.416, 20.951], [6.486, 8.346, 20.36], [9.076, 1.301, 20.98], [7.902, 4.835, 24.554], [6.609, 3.082, 24.186], [0.79, 5.22, 14.454], [9.272, 4.834, 23.083], [2.467, 3.033, 20.435], [4.898, 4.771, 18.777], [7.653, 10.044, 20.393], [0.209, 1.333, 24.612], [1.259, 8.353, 20.628], [9.07, 10.147, 18.922], [5.463, 1.332, 24.617], [6.259, 10.325, 18.769], [3.783, 8.33, 20.788], [1.355, 10.082, 24.192], [0.208, 4.834, 24.613], [2.609, 6.586, 22.61], [6.309, 3.172, 19.137], [0.186, 4.526, 18.626], [8.734, 4.867, 20.882], [5.153, 1.423, 19.462], [10.385, 10.082, 22.8], [3.795, 10.316, 18.96], [3.847, 1.374, 20.998], [5.133, 10.083, 22.804], [6.609, 6.582, 24.185], [2.65, 1.336, 24.568], [5.462, 8.332, 24.616], [4.993, 8.62, 18.811], [9.272, 1.333, 23.084], [1.094, 10.123, 18.812], [2.607, 3.087, 22.608], [7.86, 6.587, 22.598], [7.812, 6.757, 20.492], [1.277, 4.659, 20.508], [2.65, 8.335, 24.565], [4.022, 8.332, 23.094], [6.476, 5.79, 19.398], [10.382, 8.386, 19.03], [5.462, 4.833, 24.616], [7.901, 8.334, 24.553], [3.823, 2.963, 18.84], [2.433, 10.013, 20.473], [10.408, 1.238, 19.413], [0.208, 8.332, 24.613], [5.133, 3.083, 22.804], [1.199, 2.714, 18.726], [6.609, 10.082, 24.186], [9.273, 8.333, 23.083], [0.895, 6.558, 19.061], [6.606, 1.3, 20.83], [9.159, 4.966, 17.372], [5.134, 6.582, 22.802], [4.02, 4.832, 23.095], [2.607, 10.089, 22.609], [3.838, 4.787, 20.875], [3.592, 6.43, 18.834], [7.145, 3.749, 14.856], [8.185, 9.548, 15.862], [8.256, 6.614, 15.615], [3.723, 8.318, 17.057], [10.12, 6.059, 15.95], [0.356, 3.126, 12.061], [7.455, 6.23, 17.382], [0.405, 7.831, 16.929], [2.541, 0.629, 16.362], [1.303, 5.048, 17.08], [5.478, 5.348, 16.912], [3.029, 6.508, 15.212], [6.212, 7.909, 17.322], [4.929, 7.31, 15.824], [2.189, 6.858, 17.224]]}, "structure_after_r2SCAN": {"cell_angstrom": [10.5, 10.5, 30.0], "elements": "O O O O O O Si O Si Si Si O O O O O Si Si Si O O O O O O Si Si Si O O O Si O O O O Si O O O O Si O O O O Si Si O O Si Si O O Si O O O O O Si Si Si Si O O O Si O O O Si O O Hf O O Hf O Hf O O O Hf O Hf O O O O Hf O Hf Hf Hf Hf O O O O O O Hf O O O Hf O Hf O O O O Hf O O Hf Hf O O O Hf O O Hf O Hf O O O Hf Hf O O O Hf Hf O O O O Hf O O O Cs Cs O O Sc Cs Sc O Cs O O O O Sc Sc", "tags": "1011100110110100010100100110001000010111100100001000111100111110010101012111221222212211122121112112112221111211222212122112211221112212211122211111111111111111", "positions_angstrom": [[7.928, 2.674, 9.91], [5.072, 6.774, 6.681], [5.973, 4.057, 9.821], [7.832, 4.527, 11.768], [0.463, 8.368, 12.187], [7.881, 7.636, 6.344], [1.552, 8.604, 6.686], [5.892, 8.667, 11.097], [4.647, 4.992, 9.756], [4.148, 9.952, 6.519], [8.058, 0.47, 11.865], [5.172, 6.439, 10.261], [2.979, 3.093, 6.588], [3.746, 0.513, 10.493], [3.766, 5.393, 8.411], [9.77, 1.144, 8.775], [4.413, 2.364, 6.82], [5.782, 9.143, 12.66], [8.202, 1.289, 9.179], [3.585, 4.248, 10.782], [1.189, 4.68, 8.17], [5.832, 3.13, 6.512], [3.306, 2.123, 12.48], [2.469, 7.542, 7.551], [9.342, 5.638, 5.622], [0.822, 6.859, 11.721], [3.376, 0.566, 12.048], [9.357, 4.074, 6.069], [6.7, 7.83, 8.535], [0.802, 9.751, 7.55], [1.052, 6.612, 10.117], [0.252, 5.694, 9.031], [4.373, 0.968, 5.971], [9.897, 6.681, 8.03], [2.63, 5.498, 6.088], [7.83, 6.907, 10.639], [3.447, 0.871, 8.973], [7.682, 1.991, 12.174], [0.647, 9.896, 10.14], [5.63, 3.24, 12.157], [9.93, 6.088, 12.107], [7.42, 2.819, 6.791], [1.883, 1.278, 8.789], [3.592, 4.464, 13.414], [0.444, 3.66, 5.981], [4.423, 2.023, 8.408], [1.805, 4.212, 6.713], [0.62, 0.262, 8.789], [9.669, 0.19, 12.216], [3.784, 10.035, 8.111], [9.432, 7.019, 6.49], [6.34, 7.835, 6.958], [7.18, 10.011, 12.825], [9.606, 4.933, 9.888], [6.394, 7.478, 10.115], [2.201, 6.471, 12.444], [8.34, 2.939, 5.383], [7.462, 1.465, 7.725], [5.677, 8.082, 13.825], [4.494, 10.199, 12.813], [4.058, 3.55, 12.185], [8.74, 5.653, 11.081], [2.485, 5.609, 13.833], [3.541, 6.37, 7.136], [8.438, 3.956, 7.467], [7.841, 0.121, 10.259], [2.795, 9.296, 5.813], [6.94, 3.304, 11.088], [5.598, 9.187, 6.393], [1.842, 0.084, 12.376], [0.24, 7.899, 5.947], [0.511, 9.888, 11.735], [8.416, 2.97, 22.155], [9.62, 2.669, 18.506], [2.735, 6.356, 20.118], [9.043, 7.197, 18.299], [8.415, 9.972, 22.156], [4.577, 1.217, 22.652], [1.822, 1.15, 20.425], [1.912, 6.466, 23.748], [8.46, 1.219, 24.112], [10.944, 6.468, 22.354], [10.943, 2.968, 22.356], [8.349, 2.901, 19.998], [3.207, 4.716, 24.124], [1.912, 2.966, 23.748], [9.579, 8.3, 20.514], [6.982, 8.298, 19.995], [9.59, 1.195, 20.551], [8.459, 4.718, 24.111], [7.167, 2.965, 23.742], [1.021, 5.065, 14.18], [9.829, 4.717, 22.64], [2.941, 2.904, 20.018], [5.281, 4.661, 18.451], [8.152, 9.967, 19.981], [0.766, 1.216, 24.168], [1.766, 8.244, 20.196], [9.534, 10.056, 18.491], [6.02, 1.215, 24.173], [6.757, 10.248, 18.345], [4.3, 8.222, 20.302], [1.913, 9.965, 23.748], [0.765, 4.717, 24.17], [3.166, 6.47, 22.166], [6.773, 3.116, 18.739], [0.495, 4.402, 18.34], [9.267, 4.756, 20.334], [5.642, 1.348, 19.036], [10.942, 9.966, 22.357], [4.282, 10.269, 18.527], [4.361, 1.277, 20.568], [5.69, 9.966, 22.36], [7.166, 6.465, 23.741], [3.207, 1.22, 24.125], [6.019, 8.215, 24.173], [5.482, 8.585, 18.468], [9.83, 1.217, 22.64], [1.564, 10.002, 18.399], [3.164, 2.971, 22.165], [8.417, 6.47, 22.155], [8.264, 6.672, 20.058], [1.735, 4.517, 20.178], [3.207, 8.218, 24.122], [4.579, 8.216, 22.651], [6.825, 5.77, 19.044], [10.794, 8.295, 18.642], [6.019, 4.716, 24.173], [8.459, 8.218, 24.11], [4.277, 2.837, 18.406], [2.933, 9.897, 20.037], [10.91, 1.117, 18.992], [0.765, 8.215, 24.17], [5.69, 2.966, 22.36], [1.623, 2.646, 18.367], [7.166, 9.965, 23.742], [9.83, 8.216, 22.64], [1.145, 6.408, 18.78], [7.104, 1.212, 20.404], [9.432, 4.858, 17.088], [5.691, 6.465, 22.359], [4.577, 4.716, 22.652], [3.164, 9.972, 22.166], [4.347, 4.632, 20.464], [3.812, 6.111, 18.436], [7.355, 3.495, 14.78], [8.598, 9.42, 15.591], [8.578, 6.496, 15.252], [4.067, 8.14, 16.882], [10.409, 5.948, 15.686], [0.334, 3.088, 12.117], [7.786, 6.14, 17.016], [0.749, 7.745, 16.603], [2.905, 0.163, 15.92], [1.542, 4.949, 16.763], [5.813, 5.277, 16.55], [3.225, 6.477, 14.974], [6.585, 7.842, 16.918], [5.216, 7.143, 15.593], [2.49, 6.716, 16.937]]}, "run_times": ["melt and quench of 2 cells with the learned potential PET-MAD, 64 runs (160 atoms): 2,066 to 4,854 s each on 4 vCPUs (AMD EPYC, Intel Xeon).", "r²SCAN relaxation, 127 runs (160 atoms): 124 to 1,353 s each on 16 vCPUs (AMD EPYC, Intel Xeon).", "HSE06 single point, 4 runs (160 atoms): 469 to 1,361 s each on 16 vCPUs (AMD EPYC, Intel Xeon)."]}